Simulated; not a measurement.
{"fragment": "Ti(N(CH3)2)Cl", "formula": "TiC2H6NCl", "face": "Al₃Ti(110)", "about": "Part of a network of reactions for the thermal atomic layer deposition of Al3Ti on itself. The slab was cut from the crystal at rev-vdW-DF2's lattice (a = 3.833, c = 8.610 Å), and is 8.1 Å thick, with its lowest 57% of atoms held and Al outermost. In rev-vdW-DF2 it had the lowest surface energy of 23 endings of 9 low-index faces that aren't polar, each in its smallest cell, at chemical potentials midway between those of the film's equilibria with its two neighbouring solids. In rev-vdW-DF2's tests of this slab with Cl, CO and an adatom, a finer k-mesh than the energies' moved an energy of adsorption by up to 0.03 eV (1.9%), a wider cell (where the site was the same) by 0.007 eV (0.5%), and more held layers by 0.07 eV (4.5%), where the percentages are of those energies' mean size.", "method": "Plane-wave PAW DFT. rev-vdW-DF2 made the structures and vibrations, from starts that learned potentials proposed, and r²SCAN+rVV10, optB88-vdW and RPBE are single points on those structures. optB88-vdW is close kin to rev-vdW-DF2, so their agreement shows little, and RPBE has no dispersion, so it binds large fragments too weakly. A star marks what is adsorbed. Each fragment is alone in its cell on a clean face, where a film that grows is crowded and rough. Energies are electronic, with no zero-point energy unless they say so. The slab is Al66Ti18, with its lowest 48 atoms held, in a cell of 1.40 nm² by 25 Å, with a dipole correction. Its k-mesh is 2×2 shifted for structures and 3×3 shifted for energies, which are extrapolated from a Gaussian smearing of 0.2 eV. Each energy had a search for lower electronic states. rev-vdW-DF2's also tested for a magnet, and the other methods have spin only where it found one. Free molecules and solids were relaxed in rev-vdW-DF2 too, in cells and meshes of their own, and each method has one cutoff for them and the slab. Atoms count as bonded within 1.22 times the sum of their covalent radii plus 0.1 Å, and hollows of different stacking aren't told apart. Wavenumbers are with the slab held still, so by the reduced mass the stretch of a bond to one of its atoms is too low, by up to about half where that atom is much the lighter.", "search": "The learned potential PET-MAD relaxed 112 starts, which were made by docking it at random sites. It then tried 96 changes to the lowest. Another learned potential relaxed 144 more starts. DFT relaxed 2 of the proposed structures.", "known_errors": ["Against 9 binding energies of H, O and small molecules on Ru, Rh and Ir, derived from measurements, the mean absolute error was 0.33 eV (29% of the mean size) in rev-vdW-DF2, 0.49 (43%) in r²SCAN+rVV10, 0.33 (29%) in optB88-vdW and 0.29 (25%) in RPBE. In rev-vdW-DF2, all of them were too strong. RPBE's error is mostly that of NH₃ and two alkanes, which it binds too weakly or not at all. In rev-vdW-DF2, 7 differences between them of over 0.2 eV (0.61 on average) were 25% off, and 100% had the right sign. So rev-vdW-DF2 missed our pass mark (0.2 eV and 25%, with differences under 50% off and 85% right in sign). Trends between faces are barely tested. No measured case had a halogen, a precursor or a large ligand, or was on Mo or a compound.", "In all 26 whole reactions that were checked against tabulated enthalpies (of metal halides, carbonyls and RuO₄), all four methods put the way from the gaseous precursor to the film too far uphill, by a mean 1.6 to 1.9 eV a molecule (47% to 57% of the mean size). Their spread doesn't show this error, and how it's shared among the steps is unknown.", "A random 75 early fragments were searched again, about three times as hard and from another seed. In rev-vdW-DF2 that found a state over 0.1 eV lower (3% of a mean formation energy) in 6 of them, by at most 0.8 eV. The larger ones among them had had about 50 to 65 starts on PET-MAD, where later ones have 112."], "first_starts_that_became_something_else_on_PET-MAD": {"TiCl* + N(CH3)2*": 2}, "formation_energy_eV": {"reaction": "Ti(solid) + 2 CH4(g) + NH3(g) + HCl(g) → Ti(N(CH3)2)Cl* + 3 H2(g)", "rev-vdW-DF2": -1.22, "r²SCAN+rVV10": -1.34, "optB88-vdW": -1.39, "RPBE": 0.02, "range": "1.41 eV, 142% of their mean size (0.17 eV without RPBE)", "signs": "too near zero to tell"}, "in_rev-vdW-DF2": {"bonded": "Ti to 4 Al and 1 Ti; N to 1 Al; Cl to 1 Al", "bonds_to_the_slab_Å": {"Ti1–Ti(s)": [2.62], "Ti1–Al(s)": [2.81, 2.82, 2.88, 2.95], "N6–Al(s)": [2.01], "Cl11–Al(s)": [2.6]}, "own_bonds_Å": {"Ti1–N6": 2.08, "C2–N6": 1.48, "N6–C7": 1.48, "Ti1–Cl11": 2.33}, "bader_charge_e": -0.45, "bader_charges_e": {"Ti1": 1.04, "C2": 0.27, "N6": -1.36, "C7": 0.3, "Cl11": -0.74}, "work_function_eV": {"clean": 4.3, "with_it": 3.93}, "d_band_centre_of_the_bonded_atoms_when_clean_eV": 1.23, "moment_of_the_cell_μB": 0.65, "largest_move_of_a_slab_atom_Å": 0.17, "poses_and_their_eV_above_it_on_the_structures_mesh": [["Ti to 4 Al and 1 Ti; N to 1 Al; Cl to 1 Al", 0.0], ["Ti to 5 Al; N to 1 Al", 0.16]], "structure_Å": "Ti1 0.00 0.00 1.30; C2 2.39 -0.90 2.69; H3 2.12 -0.49 3.68; H4 2.80 -0.08 2.07; H5 3.20 -1.64 2.84; N6 1.22 -1.52 2.04; C7 0.65 -2.54 2.94; H8 1.41 -3.31 3.18; H9 -0.20 -3.05 2.45; H10 0.30 -2.10 3.89; Cl11 -1.47 1.36 2.48; Ti(s) -0.04 0.08 -1.31; Al(s) -1.41 -2.07 -0.01; Al(s) 1.34 2.21 0.04; Al(s) 1.40 -2.13 0.14; Al(s) -1.43 2.25 0.04"}, "doubts": ["Some of these results are doubtful; see the notes after them."], "notes_on_the_results": {"doubts": ["It has a moment in r²SCAN+rVV10 that differs from rev-vdW-DF2's by over 2 μB, so that energy may include the slab's own magnetism.", "It had the program's warning on its electronic state: unconfirmed state."]}, "run_times": ["a search for a fragment's poses with the learned potential PET-MAD (95 atoms): 950 s on 16 vCPUs (AMD EPYC).", "relaxations with a learned potential, and not DFT (95 atoms): 29 s on one shared H100.", "rev-vdW-DF2 relaxation of a slab, 3 runs (84 to 95 atoms): 22 to 145 s each on 16 vCPUs (AMD EPYC).", "rev-vdW-DF2 single point on a slab, with a search for lower electronic states, 3 runs (84 to 95 atoms): 16 to 228 s each on 16 vCPUs (AMD EPYC).", "r²SCAN+rVV10 single point on a slab, with a search for lower electronic states, 2 runs (84 to 95 atoms): 87 to 1,231 s each on 16 vCPUs (AMD EPYC).", "optB88-vdW single point on a slab, with a search for lower electronic states, 2 runs (84 to 95 atoms): 23 to 144 s each on 16 vCPUs (AMD EPYC).", "RPBE single point on a slab, with a search for lower electronic states, 2 runs (84 to 95 atoms): 21 to 121 s each on 16 vCPUs (AMD EPYC).", "rev-vdW-DF2 force constants of an adsorbate by finite differences in the DFT code, 2 runs (95 atoms): 610 to 747 s each on 16 vCPUs (AMD EPYC, Intel Xeon)."]}